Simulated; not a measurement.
{"step": "CH3CH(CH3)OH* → CH3C(CH3)OH* + H*", "covered_by": "(MeCp)*, 3 in the cell, or 1.9 a nm²", "abbreviations": {"MeCp": "methylcyclopentadienyl, C6H7"}, "face": "Rh(111)", "about": "Part of a network of reactions for the thermal atomic layer deposition of Rh on itself. The slab was cut from the crystal at rev-vdW-DF2's lattice (a = 3.811 Å), and is 6.6 Å thick, with its lowest 50% of atoms held. In rev-vdW-DF2's tests of this slab with Cl, CO and an adatom, a finer k-mesh than the energies' moved an energy of adsorption by up to 0.01 eV (0.6%), a wider cell (where the site was the same) by 0.04 eV (2.1%), and more held layers by 0.06 eV (3.0%), where the percentages are of those energies' mean size. The clean slab has no moment in rev-vdW-DF2, but r²SCAN+rVV10 has a magnetic state that is 3 meV an atom lower, which isn't used.", "method": "Plane-wave PAW DFT in our DFT code. rev-vdW-DF2 made the structures and vibrations, from starts that learned potentials proposed, and r²SCAN+rVV10, optB88-vdW and RPBE are single points on those structures. optB88-vdW is close kin to rev-vdW-DF2, so their agreement shows little. RPBE has no dispersion, so it binds large fragments too weakly, to the slab and to each other. A star marks what is adsorbed. Energies are electronic, with no zero-point energy unless they say so. PET-MAD ran with D3 dispersion. The slab is Rh100, with its lowest 50 atoms held, in a cell of 1.57 nm² by 25 Å, with a dipole correction. Its k-mesh is 2×2 shifted for structures and 3×3 for energies, which are extrapolated from a Gaussian smearing of 0.2 eV. Each energy had a search for lower electronic states. rev-vdW-DF2's also tested for a magnet, and the other methods have spin only where it found one. In a bond or a structure the slab's atoms are marked (s) and the layer's (l), and z is from the slab's highest atom under the layer alone. Atoms count as bonded within 1.22 times the sum of their covalent radii plus 0.1 Å, and hollows of different stacking aren't told apart. Wavenumbers are with the slab held still, so by the reduced mass the stretch of a bond to one of its atoms is too low, by up to about half where that atom is much the lighter. The layer is held still too, so the stretch of a heavy atom's bond to one of its light atoms can be several times too low. The layer's copies are spectators, and whatever the equation names is added to them. Every structure has that same count, which stay whole on the slab but are arranged anew, and its energy is taken against the layer alone, as its own search arranged it, which needn't be the lowest way. What is added can squeeze the spectators into the rest of a small cell, which can cost more than on a wide face at this coverage. Only a metal atom that is added, bare or in a complex, may bond to spectators, and not if one of its ligands is their like. Any other bond to one counts as another species, and so as another step. Whether such a layer would form, or last at a process's temperature, isn't tested here. Each reactant and product is at its lowest found, in a cell of its own with the whole layer.", "the_layer_alone_in_rev-vdW-DF2": {"copies_by_their_bonds": {"C to 1 Rh (×5)": 3}}, "search": "The learned potential PET-MAD began 18 scans and 40 guesses with the bonds half made, tried tops in 112 further arrangements of the spectators, and refined the lowest. DFT tried 3 of its lowest paths, and a lower one may exist. Moves between sites, of the spectators too, are taken to be faster than the step.", "known_errors": ["Against 15 barriers of small molecules on Ru, Rh, Ir and NiAl, derived from measurements (three are those of functionals that match molecular beams, one of them RPBE), the mean absolute error was 0.41 eV (46% of the mean size) in rev-vdW-DF2, 0.50 (55%) in r²SCAN+rVV10, 0.35 (39%) in optB88-vdW and 0.16 (18%) in RPBE. On average rev-vdW-DF2 put the 7 from the gas 0.56 eV (77%) too low, the 5 splittings on the surface 0.29 eV (31%) too low and the 3 recombinations 0.28 eV (22%) too high. In rev-vdW-DF2, 29 differences between them of over 0.2 eV (0.87 on average) were 58% off, and 86% had the right sign. So rev-vdW-DF2 missed our pass mark (0.2 eV and 25%, with differences under 50% off and 85% right in sign). RPBE met it. Trends between faces are barely tested. No measured case had a halogen, a precursor or a large ligand, or was on Mo or a silicide.", "That check is of clean faces. Among spectators only two values were checked, water's binding among O on Ru and CO's barrier to burning among O on Rh (with 0.44 of a layer, against the measured 0.5), and the mean absolute error was 0.18 eV (20% of the mean size) in rev-vdW-DF2, 0.33 (37%) in r²SCAN+rVV10, 0.18 (21%) in optB88-vdW and 0.27 (30%) in RPBE. These are too few for a pass.", "A lower arrangement may exist. A fragment that is no step's reactant has seldom had such a start.", "Of 161 random states and tops on covered faces, a search twice as long from another seed found one lower by over 0.1 eV for 29 (18%), by 1.12 eV at most, and only a higher one for 25. It found one for 1 of the 2 that had none.", "In 14 random cases with no spin in the narrower cells, VASP's r²SCAN+rVV10 gave the saddles' heights over their two ends within 0.008 eV of this program's on average (1.0% of their mean size), and 0.04 eV at worst."], "outcome": "The top is a saddle that was converged on DFT's forces, with a negative curvature along its mode. DFT relaxations from its two sides gave the structures before and after it. Those could stop at 0.05 eV/Å, so either may be a shelf and no true minimum.", "top_above_the_reactants_eV": {"covered": {"rev-vdW-DF2": 0.79, "r²SCAN+rVV10": 0.79, "optB88-vdW": 0.89, "RPBE": 1.16, "range": "0.37 eV, 41% of their mean size (0.10 eV without RPBE)"}, "clean": {"rev-vdW-DF2": 0.79, "r²SCAN+rVV10": 0.76, "optB88-vdW": 0.88, "RPBE": 1.1}}, "top_above_the_free_molecule_eV": {"covered": {"rev-vdW-DF2": 0.09, "r²SCAN+rVV10": -0.06, "optB88-vdW": 0.04, "RPBE": 1.42, "range": "1.48 eV, 368% of their mean size (0.15 eV without RPBE)", "signs": "differ"}, "clean": {"rev-vdW-DF2": -0.04, "r²SCAN+rVV10": -0.27, "optB88-vdW": -0.02, "RPBE": 1.16}}, "rise_of_the_top_from_the_clean_face_eV": {"rev-vdW-DF2": 0.13, "r²SCAN+rVV10": 0.21, "optB88-vdW": 0.07, "RPBE": 0.26, "range": "0.19 eV, 113% of their mean size (0.14 eV without RPBE)", "signs": "agree"}, "rates": {"about": "By transition-state theory, at kT/h over the highest in free energy of the top and the two sides, with no tunnelling, diffusion or count of equivalent paths. Where two fragments meet, a constant is per site, and is to be multiplied by both coverages. The adsorbate's atoms vibrate harmonically on a rigid slab, with imaginary modes and those under 50 cm⁻¹ raised to that, which understates the entropy of what is loosely bound. They leave out the layer's own vibrations and the entropy of its arrangements. The products apart have no energy here, so no rise to them is counted.", "°C": [200, 300, 400], "forward": {"rev-vdW-DF2_zero_point_change_to_the_top_eV": -0.19, "rev-vdW-DF2_prefactor_over_the_top_at_300_°C_per_s": "3.8e+12", "log10_rate_constant_per_s": {"rev-vdW-DF2": [6.1, 7.3, 8.1], "r²SCAN+rVV10": [6.1, 7.3, 8.2], "optB88-vdW": [5.1, 6.4, 7.4], "RPBE": [2.2, 4.1, 5.4], "range": [3.9, 3.2, 2.8], "range_without_RPBE": [1.0, 0.9, 0.8]}}, "from_the_gas": {"about": "Of an ideal gas that is trapped at every collision, and then either leaves or takes this step, on 15 sites a nm². It assumes a free way to where the path begins, which may be a ready hole in the layer, so the real chance may be orders of magnitude lower.", "collisions_per_site_and_s_at_10_Pa": [10000.0, 9500.0, 8700.0], "log10_chance_per_collision_if_the_way_in_is_free": {"rev-vdW-DF2": [-3.4, -3.3, -3.2], "r²SCAN+rVV10": [-1.7, -2.0, -2.1], "optB88-vdW": [-2.9, -2.9, -2.9], "RPBE": [-17.5, -15.0, -13.2], "range": [15.8, 13.0, 11.1], "range_without_RPBE": [1.7, 1.3, 1.1]}}}, "in_rev-vdW-DF2": {"apart": {"CH3CH(CH3)OH*": "no bond to the slab", "H*": "H to 3 Rh"}, "along_the_path": {"before": {"eV_against_the_top_on_the_structures_mesh": -0.8, "parting_C5–H6_Å": 1.12, "bonded": "no bond to the slab"}, "top": {"eV_against_the_top_on_the_structures_mesh": 0.0, "parting_C5–H6_Å": 1.57, "bonded": "C to 1 Rh; H to 1 Rh"}, "after": {"eV_against_the_top_on_the_structures_mesh": -0.62, "parting_C5–H6_Å": 2.47, "bonded": "C to 1 Rh; H to 3 Rh; O to 1 Rh"}}, "at_the_top": {"bonds_to_the_slab_Å": {"C5–Rh(s)": [2.43], "H6–Rh(s)": [1.65]}, "own_bonds_Å": {"C1–C5": 1.52, "C5–C7": 1.52, "C5–O11": 1.4}, "bader_charge_e": -0.04, "bader_charges_e": {"C1": 0.03, "C5": 0.45, "C7": 0.02, "O11": -1.07}, "work_function_eV": {"the_layer_alone": 3.85, "with_it": 3.84}, "wavenumbers_cm-1": "884i 50 60 74 131 173 230 255 298 354 410 450 470 503 783 907 954 967 1045 1086 1179 1293 1330 1346 1393 1404 1419 1432 1799 2863 2918 2926 2979 2990 3016 3226", "to_the_nearest_spectators_Å": ["H3–H(l) 2.39", "H12–H(l) 2.53", "H8–H(l) 2.60"], "structure_Å": "C1 0.00 0.00 3.19; H2 -0.92 0.57 2.99; H3 -0.17 -1.06 2.94; H4 0.25 0.08 4.26; C5 1.16 0.57 2.37; H6 0.33 0.04 1.14; C7 1.44 2.01 2.76; H8 0.58 2.65 2.52; H9 2.33 2.41 2.25; H10 1.62 2.04 3.85; O11 2.25 -0.29 2.56; H12 2.98 0.01 1.95; Rh(s) 1.12 0.87 -0.04; H(l) -2.34 -2.00 2.60; H(l) 5.31 -0.62 2.69; H(l) 0.31 5.24 2.63"}}, "notes": ["CH3CH(CH3)OH* is bound differently on the clean face (O to 1 Rh), so the two faces' values are of unlike states.", "Some of the clean face's values are from a cell of another width.", "In RPBE the reactant lies above the free molecule at this structure, so barriers and rates from that state mean little there."], "doubts": ["The barrier to getting through the layer from the gas has no estimate here, and may be what limits this step."], "run_times": ["a search for a fragment's layers with the learned potential PET-MAD (191 atoms): 3,828 s on 16 vCPUs (AMD EPYC).", "anneals by molecular dynamics, and relaxations with a learned potential, and not DFT (139 atoms): 109 s on one shared H100.", "relaxations with a learned potential, and not DFT (139 atoms): 2 s on one shared H100.", "rev-vdW-DF2 relaxation of a slab in our DFT code, 4 runs (139 atoms): 261 to 433 s each on 16 vCPUs (AMD EPYC).", "a run of our DFT code that needed more memory (139 atoms): 1,418 s on 16 vCPUs (AMD EPYC).", "rev-vdW-DF2 single point on a slab in our DFT code, with a search for lower electronic states (139 atoms): 635 s on 32 vCPUs (AMD EPYC).", "a search for a fragment's poses with the learned potential PET-MAD (112 atoms): 1,099 s on 16 vCPUs (AMD EPYC).", "a search for a step's saddles with the learned potential PET-MAD, 2 runs (112 to 151 atoms): 1,420 to 2,947 s each on 16 vCPUs (AMD EPYC).", "a search for a fragment's poses among spectators with the learned potential PET-MAD (151 atoms): 1,022 s on 16 vCPUs (Intel Xeon).", "rev-vdW-DF2 search for a saddle and its ends in our DFT code, with the learned potential PET-MAD choosing the steps (151 atoms): 2,488 s on 16 vCPUs (AMD EPYC).", "rev-vdW-DF2 single point on a slab in our DFT code, with a search for lower electronic states, 3 runs (139 to 151 atoms): 92 to 1,434 s each on 16 vCPUs (AMD EPYC, Intel Xeon).", "r²SCAN+rVV10 single point on a slab in our DFT code, with a search for lower electronic states, 2 runs (139 to 151 atoms): 924 to 1,041 s each on 16 vCPUs (Intel Xeon).", "optB88-vdW single point on a slab in our DFT code, with a search for lower electronic states, 2 runs (139 to 151 atoms): 183 to 456 s each on 16 vCPUs (Intel Xeon).", "RPBE single point on a slab in our DFT code, with a search for lower electronic states, 2 runs (139 to 151 atoms): 117 to 245 s each on 16 vCPUs (AMD EPYC, Intel Xeon).", "rev-vdW-DF2 force constants of an adsorbate by finite differences in our DFT code, 2 runs (151 atoms): 1,318 to 1,835 s each on 16 vCPUs (AMD EPYC, Intel Xeon)."]}